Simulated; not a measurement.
{"formula": "W2RhPt6", "space_group": "C2/m", "property": "Bader charges", "method": {"name": "r²SCAN, with Bader's analysis of the density", "program": "our DFT code", "known_error": "In our tests on over 100 crystals, our DFT code's and VASP's mean charges of an element differed by 0.01 e in the median, and by about 0.3 e at most, in perchlorates, where our DFT code's match a calculation with all the electrons."}, "notes": ["A Bader charge is not an oxidation state: in a salt it's usually smaller, and in an alloy it also counts how the atoms share the space.", "Our own script averages the atoms' charges, and gives any maximum of the density on a bond between two like atoms of a non-metal or metalloid to those atoms.", "Electrons between the atoms, as in an electride, count as an atom's unless the density has a maximum there.", "The values leave out spin–orbit coupling."], "values": {"mean_charges_e": {"W": 1.15, "Rh": -0.2, "Pt": -0.35}, "mean_basin_volumes_Å3": {"W": 13.0, "Rh": 14.3, "Pt": 15.9}}, "structure": {"cell": {"a": 12.147, "b": 2.762, "c": 8.322, "beta": 103.23}, "sites": [["W", "4i", 0.3334, 0, 0.7785], ["Rh", "2a", 0, 0, 0], ["Pt", "4i", 0.0051, 0, 0.329], ["Pt", "4i", 0.3299, 0, 0.4405], ["Pt", "4i", 0.3326, 0, 0.1052]], "relaxed_in": "r²SCAN", "starting_structure": "a calculated one from the Alexandria database"}, "ground_state": {"method": "r²SCAN", "program": "our DFT code", "energy_above_hull_meV_per_atom": 90, "magnetic_order": "none"}, "run_times": {"this_property": ["Our DFT code, r²SCAN single point with Bader charges (9 atoms, 750 k-points): 18 s on 16 vCPUs (AMD EPYC)."]}}